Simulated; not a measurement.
{"formula": "Ga2S3", "space_group": "I4_1md", "property": "phonon spectrum", "method": {"name": "harmonic phonons by finite displacements in r²SCAN+rVV10", "program": "The DFT code for the forces and phonopy 4.13 for the interpolation, with our own scripts for the force constants and sums", "known_error": "In our tests of r²SCAN on insulators without moments, the highest optical frequency at Γ, without any longitudinal shift, was typically 1.3% from the measured one (91 crystals) and the entropy at 298 K 1.2% (62), with nine in ten within about 6 and 4%, but one soft polar mode was 30% too low."}, "notes": ["The force constants are from frozen waves at 4 distinct wavevectors, on a superlattice that is at least 13 Å across.", "The LO–TO splitting is from Born charges and ε∞ found by perturbation theory with r²SCAN.", "The optical frequencies at Γ are without the shift of the longitudinal modes.", "The sums over the modes are given whether or not the crystal survives to each temperature, and leave out anharmonicity and thermal expansion.", "An instability between the calculated wavevectors could be missed, as could a weak one to a uniform strain.", "The Debye temperature is that of a Debye spectrum with the same mean frequency, and can lie far from the usual one, which rests on the sound waves.", "The dispersion's lines are in the reciprocal axes of the conventional cell, and run from Γ up to the wave that doubles the primitive cell. A point with * is interpolated, which is least sure for the lowest branches, and can make a real mode imaginary. At ζ = 0 the longitudinal modes have their shift for that direction.", "Wavevectors q are in the reciprocal axes of the conventional cell.", "The remaining notes are on the crystal's structure and ground state.", "The gap in r²SCAN+rVV10 is typically 20 to 30% too narrow, by our tests."], "caution": "The crystal's structure or ground state is in some doubt; see the notes after the results.", "values": {"has_imaginary_modes": false, "highest_frequency_cm-1": 418, "optical_frequencies_at_gamma_cm-1": [69, 78, 78, 88, 88, 118, 119, 126, 126, 170, 232, 255, 275, 275, 278, 306, 324, 324, 341, 341, 342, 342, 346, 390, 390, 392, 411], "highest_longitudinal_frequency_at_gamma_cm-1": 414, "frequencies_at_zone_boundary_cm-1": {"q = (1/2, 0, 1/2)": [33, 49, 57, 78, 81, 90, 102, 112, 112, 118, 132, 149, 170, 205, 258, 272, 282, 284, 305, 320, 324, 332, 340, 342, 362, 370, 385, 391, 400, 417], "q = (0, 0, 1)": [40, 40, 72, 72, 99, 99, 101, 101, 105, 105, 132, 132, 209, 209, 267, 267, 282, 282, 311, 311, 316, 316, 339, 339, 379, 379, 392, 392, 396, 396], "q = (1/2, 1/2, 0)": [43, 43, 74, 74, 99, 99, 112, 112, 117, 117, 145, 145, 173, 173, 264, 264, 285, 285, 316, 316, 328, 328, 350, 350, 361, 361, 392, 392, 407, 407]}, "dispersion_cm-1": {"(ζ, 0, 0)": {"ζ = 0": [0, 0, 0, 69, 78, 78, 88, 92, 118, 119, 126, 127, 170, 232, 255, 275, 278, 303, 306, 324, 329, 341, 341, 342, 346, 348, 390, 392, 411, 414], "ζ = 1/2*": [41, 53, 56, 75, 84, 93, 97, 111, 113, 117, 131, 148, 167, 207, 260, 270, 282, 288, 307, 320, 325, 329, 341, 341, 359, 372, 385, 391, 402, 416], "ζ = 1": [40, 40, 72, 72, 99, 99, 101, 101, 105, 105, 132, 132, 209, 209, 267, 267, 282, 282, 311, 311, 316, 316, 339, 339, 379, 379, 392, 392, 396, 396]}, "(ζ, ζ, 0)": {"ζ = 0": [0, 0, 0, 69, 78, 78, 88, 92, 118, 119, 126, 127, 170, 232, 255, 275, 278, 303, 306, 324, 329, 341, 341, 342, 346, 348, 390, 392, 411, 414], "ζ = 1/4*": [30, 52, 58, 75, 81, 89, 91, 106, 115, 120, 134, 136, 162, 214, 258, 270, 282, 292, 308, 324, 329, 329, 344, 348, 354, 358, 385, 395, 408, 413], "ζ = 1/2": [43, 43, 74, 74, 99, 99, 112, 112, 117, 117, 145, 145, 173, 173, 264, 264, 285, 285, 316, 316, 328, 328, 350, 350, 361, 361, 392, 392, 407, 407]}, "(0, 0, ζ)": {"ζ = 0": [0, 0, 0, 69, 78, 78, 88, 88, 118, 119, 126, 126, 180, 232, 255, 275, 275, 278, 309, 324, 324, 341, 341, 342, 342, 372, 390, 390, 409, 411], "ζ = 1/2*": [34, 34, 63, 73, 73, 83, 95, 95, 113, 116, 130, 130, 190, 226, 258, 275, 280, 280, 309, 318, 318, 322, 341, 341, 361, 377, 391, 391, 401, 408], "ζ = 1": [40, 40, 72, 72, 99, 99, 101, 101, 105, 105, 132, 132, 209, 209, 267, 267, 282, 282, 311, 311, 316, 316, 339, 339, 379, 379, 392, 392, 396, 396]}}, "density_of_states": {"bin_width_cm-1": 25, "percent_of_modes": [0, 4, 8, 9, 12, 7, 2, 2, 2, 0, 7, 7, 9, 11, 6, 8, 6]}, "mean_frequency_cm-1": 229, "mean_frequency_by_element_cm-1": {"Ga": 182, "S": 261}, "debye_temperature_of_the_mean_frequency_K": 440, "widest_gap_cm-1": 23, "branch_groups": [{"branches": 10, "range_cm-1": [0, 120], "kinetic_energy_percent": {"Ga": 55, "S": 45}}, {"branches": 2, "range_cm-1": [126, 149], "kinetic_energy_percent": {"Ga": 69, "S": 31}}, {"branches": 2, "range_cm-1": [157, 232], "kinetic_energy_percent": {"Ga": 74, "S": 26}}, {"branches": 16, "range_cm-1": [255, 418], "kinetic_energy_percent": {"S": 77, "Ga": 23}}], "zero_point_energy_meV_per_atom": 42.7, "vibrational_free_energy_meV_per_atom": {"50 K": 42, "100 K": 39, "200 K": 23, "298 K": -3, "600 K": -121, "1000 K": -337}, "vibrational_entropy_J_per_K_mol_atoms": {"50 K": 3.5, "100 K": 9.7, "200 K": 20.7, "298 K": 29.0, "600 K": 45.3, "1000 K": 57.8}, "isochoric_heat_capacity_J_per_K_mol_atoms": {"50 K": 6.1, "100 K": 12.1, "200 K": 19.3, "298 K": 22.0, "600 K": 24.2, "1000 K": 24.7}, "isochoric_specific_heat_at_298_K_J_per_g_K": 0.468, "mean_on_site_force_constant_N_per_m": {"Ga": 192, "S": 155}, "rms_displacement_along_one_axis_at_298_K_Å": {"Ga": 0.109, "S": 0.123}, "rms_displacement_along_one_axis_at_0_K_Å": {"Ga": 0.045, "S": 0.056}, "rms_displacement_by_axis_at_298_K_Å": {"Ga": {"c": 0.11, "perpendicular to c": 0.109}, "S": {"c": 0.112, "perpendicular to c": 0.129}}}, "measured": ["Measured on Ga2S3 (Cc): heat capacity 24.999 cal/(mol K) (298 K).", "Measured on Ga2S3 (monoclinic ordered metal-deficient zinc blende, Cc): heat capacity 112.6 J/(mol K), or 22.52 J/(K·mol of atoms) (powder, 298 K, Tian-Calvet and relaxation calorimetry).", "Measured on Ga2S3 (monoclinic ordered metal-deficient zinc blende, Cc): heat capacity 112.6 J/(mol K) (powder, 298 K, Tian-Calvet and relaxation calorimetry).", "Measured on Ga2S3 (Cc): highest zone-centre phonon 407 cm⁻¹ (powder, Raman scattering).", "Measured on Ga2S3 (Cc): standard entropy 33.4 cal/(mol K), or 27.9 J/(K·mol of atoms) (298 K).", "Measured on Ga2S3 (Cc): standard entropy 139.8 J/(mol K) (298 K).", "Measured on Ga2S3 (Cc): standard entropy 33.4 cal/(mol K) (298 K).", "Measured on Ga2S3 (γ, F-43m): zone-centre LO phonon 10.8 THz, or 360 cm⁻¹ (298 K, infrared reflectivity).", "Measured on Ga2S3 (γ, F-43m): zone-centre LO phonon 10.8 THz (298 K, infrared reflectivity)."], "structure": {"cell": {"a": 6.737, "c": 10.522}, "sites": [["Ga", "8b", 0, 0.2333, 0], ["S", "4a", 0, 0, 0.6258], ["S", "8b", 0, 0.2493, 0.2165]], "relaxed_in": "r²SCAN+rVV10", "starting_structure": "a calculated one from the Alexandria database"}, "ground_state": {"method": "r²SCAN+rVV10", "program": "dft", "energy_above_hull_meV_per_atom": 31, "magnetic_order": "none"}, "notes_on_the_results": {"notes": ["The zone's boundary is listed only where a wave doubles the cell. The softest mode there has 55% of its kinetic energy on Ga and 45% on S, and moves the atoms mostly perpendicular to c.", "The remaining notes are on the crystal's structure and ground state.", "The crystal lies 31 meV per atom above another structure of this formula, a measured one (COD 8101056) in space group Cc."]}, "run_times": {"this_property": ["r²SCAN+rVV10 single point, 11 runs (10 atoms, 4×4×4 k-mesh): 13 to 19 s each on 4 vCPUs (AMD EPYC), summing to 3.3 min.", "r²SCAN+rVV10 single point, 31 runs (20 atoms, 32 k-points): 8 to 14 s each on 16 vCPUs (AMD EPYC), summing to 5.1 min.", "r²SCAN DFPT permittivity and Born charges with their ground state (10 atoms, 75 k-points, further k-points of its own for the field's response): 14 s on 16 vCPUs (AMD EPYC).", "phonopy, phonon spectrum and thermal properties from given force constants (10 atoms): 4 s on 4 vCPUs (AMD EPYC).", "phonopy, phonon density of states from given force constants (10 atoms): 2 s on 4 vCPUs (AMD EPYC).", "phonopy, phonon dispersion from given force constants (10 atoms): 2 s on 4 vCPUs (AMD EPYC).", "Together these used 99 vCPU-minutes."]}}